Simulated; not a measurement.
{"formula": "LaLuO3", "space_group": "R-3c", "property": "electric field gradients and quadrupole couplings", "method": {"name": "r²SCAN", "program": "dft", "known_error": "In our tests on 74 crystals, 83 quadrupole couplings of various elements lay typically 10% from the measured ones, and within 25% four times in five, though small ones can be far off."}, "notes": ["The gradients are for atoms at rest. Vzz is the tensor's principal value of largest size. A coupling is the size of eQVzz/h, for the isotope's tabulated quadrupole moment Q (Stone, IAEA, INDC(NDS)-0833, 2021).", "Spin–orbit coupling is left out, which can move the gradients at and beside Lu. In our tests it moved some heavy elements' by next to nothing, and Bi's in Bi₂Se₃ by over half.", "The remaining notes are on the crystal's structure and ground state.", "The gap in r²SCAN is typically 20 to 30% too narrow, by our tests."], "caution": "The crystal's structure or ground state is in some doubt; see the notes after the results.", "values": {"sites": {"La": {"Vzz_1e21_V_per_m2": 24.4, "asymmetry": 0.0, "Vzz_axis": "along c", "isotope": "139La", "quadrupole_coupling_size_MHz": 121, "highest_NQR_line_MHz": 26.0}, "Lu": {"Vzz_1e21_V_per_m2": 10.4, "asymmetry": 0.0, "isotope": "175Lu", "quadrupole_coupling_size_MHz": 880, "highest_NQR_line_MHz": 189}, "O": {"Vzz_1e21_V_per_m2": 2.82, "asymmetry": 0.41, "isotope": "17O", "quadrupole_coupling_size_MHz": 1.74, "highest_NQR_line_MHz": 0.507}}}, "structure": {"cell": {"a": 5.962, "c": 14.367}, "sites": [["La", "6a", 0, 0, 0.25], ["Lu", "6b", 0, 0, 0], ["O", "18e", 0.3905, 0, 0.25]], "relaxed_in": "r²SCAN", "starting_structure": "a calculated one from the Open Quantum Materials Database"}, "ground_state": {"method": "r²SCAN", "program": "dft", "energy_above_hull_meV_per_atom": 45, "magnetic_order": "none"}, "notes_on_the_results": {"notes": ["The remaining notes are on the crystal's structure and ground state.", "The crystal lies 45 meV per atom above another structure of this formula, one from the Materials Project in space group Pnma."]}, "run_times": {"this_property": ["r²SCAN single point with electric field gradients (10 atoms, 7×7×7 k-mesh): 11 s on 4 vCPUs (AMD EPYC)."]}}